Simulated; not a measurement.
{"material": "amorphous Si₅₀Al₃₃Ca₁₇ oxide", "family": "silicate glasses and oxynitrides", "design": {"base": "Si", "second": "Al", "second_percent": 33, "third": "Ca", "third_percent": 17, "fourth": null, "fourth_percent": 0, "nitrogen": 0}, "nominal_atomic_percent": {"Al": 12.38, "Ca": 6.38, "O": 62.48, "Si": 18.76}, "method": "The learned potential PET-MAD-S 1.6 cooled 6 melts of about 97 atoms (starting temperature 3700 to 4400 K) at 82 to 96 K/ps, with its pressure corrected to DFT's, to 45% of their starting temperature, and then to 300 K in a few ps. r²SCAN+rVV10 then relaxed each glass's atoms and volume at 0 K. Springs kept the hot anions from pairing. So fast a quench leaves more disorder than a real glass has, and the composition may really crystallise or unmix. VASP then calculated the cells in r²SCAN+rVV10 at one k-point, without spin. A cell counts as relaxed if no force is over 0.15 eV/Å. A learned potential proposes how the ions follow a strain or a field, and directions in which it slides are pinned. That can leave one cell's modulus a fifth too high. The moduli are Voigt's averages, an upper bound. Neighbours are counted within 1.32 times the cation's usual distance to its three nearest anions, and their means are over the cations. The mean bond length averages each kind of bond's median. The formation energy is from the elements' crystals and molecules, whose runs had their own cutoff and k-meshes, with no correction. The electrons' responses are plain r²SCAN's. The spectrum is of independent electrons on a finer mesh, with the empty bands raised by HSE06's shift. Tauc's line is fitted where α is 30,000 to 200,000 per cm, and no gap is given where it ends well below the cells' lowest transitions. The index is at 633 nm, from ε∞ in a finite field, with that spectrum's dispersion.", "check_against_measurements": {"summary": "Against measurements on dense films and bulk glasses of oxides and oxynitrides, this method's mean error, and its root-mean-square error in a change, were: density 1% low and 5% (45 cases); Young's modulus 18% low and 21% (29 cases); index 1% high and 3% (34 cases); dielectric constant κ 3% low and 37% (76 cases); Tauc gap 13% low and 23% (31 cases, and 1 with no value). Over amorphous materials of all sorts, they were 1% high and 2% for 50 bond lengths, and 1% high and 13% for 53 coordination numbers. No formation energy or thermal conductivity was compared.", "properties": {"density": {"bar": "met", "least_change_taken_as_resolved": "12%"}, "Young's modulus": {"bar": "missed, with an error in a change of 21% (23% among films), against a bar of 11% and 64% for predicting no change", "least_change_taken_as_resolved": "26%"}, "refractive index": {"bar": "missed, with an error in a change of 4.1% among films, against a bar of 3.5% and 19% for predicting no change", "least_change_taken_as_resolved": "7%"}, "dielectric constant κ": {"bar": "missed, with an error in a change of 37% (45% among films), against a bar of 15% and 90% for predicting no change", "least_change_taken_as_resolved": "57%"}, "Tauc gap": {"bar": "missed, with an error in a change of 23%, against a bar of 9% and 39% for predicting no change", "least_change_taken_as_resolved": "26%"}, "mean bond length": {"bar": "missed, with an error in a change of 2.7% among films, against a bar of 2% and 22% for predicting no change", "least_change_taken_as_resolved": "4%"}, "mean coordination number": {"bar": "missed, with an error in a change of 13% (15% among films), against a bar of 10% and 69% for predicting no change", "least_change_taken_as_resolved": "17%"}}}, "density_g_per_cm3": {"mean": 2.664, "standard_error": 0.037, "cells": 6}, "youngs_modulus_gpa": {"mean": 83.349, "standard_error": 3.592, "cells": 6}, "refractive_index": {"mean": 1.583, "standard_error": 0.01, "cells": 4}, "static_dielectric_constant": {"mean": 6.418, "standard_error": 0.323, "cells": 4}, "tauc_gap_ev": {"mean": 6.506, "standard_error": 0.049, "cells": 4}, "mean_coordination": {"mean": 4.47, "standard_error": 0.042, "cells": 6}, "mean_bond_length_angstrom": {"mean": 1.871, "standard_error": 0.007, "cells": 6}, "formation_energy_ev_per_atom": {"mean": -3.127, "standard_error": 0.005, "cells": 6}, "reuss_lower_bound_on_youngs_modulus_gpa": 73.225, "neighbours": {"Al": {"O": {"number": 4.153, "median_distance_angstrom": 1.765}}, "Ca": {"O": {"number": 6.486, "median_distance_angstrom": 2.453}}, "O": {"Al": {"number": 0.819, "median_distance_angstrom": 1.765}, "Ca": {"number": 0.658, "median_distance_angstrom": 2.453}, "Si": {"number": 1.205, "median_distance_angstrom": 1.625}}, "Si": {"O": {"number": 4.0, "median_distance_angstrom": 1.625}}}, "spectrum": {"note": "Near and below the gap it includes the defect states that so fast a quench leaves.", "photon_energy_ev": [5.5, 6.0, 6.5, 7.0, 7.5, 8.0, 8.5, 9.0, 9.5], "epsilon_2": [0.002, 0.009, 0.035, 0.081, 0.195, 0.384, 0.671, 1.016, 1.398]}, "notes_on_the_results": {"remarks": ["HSE06's highest filled and lowest empty levels at Γ, which may be a defect's, lie 5.31, 5.96, 5.28, 5.35 eV apart in the cells. It puts the six levels on each side of the gap 1.21 eV further apart, on average, than r²SCAN does.", "Tauc's line is fitted to the cells' mean r²SCAN spectrum of independent electrons, raised by that much, where α is 30,000 to 200,000 cm⁻¹. α first reaches 10,000 cm⁻¹ at 6.80 eV and 100,000 cm⁻¹ at 8.15 eV.", "The cells' own indices are 1.567, 1.604, 1.565, 1.597, and those cells' mean density is 2.684 g/cm³."]}, "run_times": ["melt and quench on the learned potential PET-MAD-S 1.6 (with VASP's single points, to correct its pressure), 6 runs (96 to 99 atoms): 4,259 to 7,549 s each on 4 vCPUs (AMD EPYC, Intel Xeon).", "r²SCAN+rVV10 relaxation in VASP, 6 runs (96 to 99 atoms): 359 to 980 s each on 16 vCPUs (AMD EPYC, Intel Xeon).", "r²SCAN response to a field in VASP, 4 runs (96 to 99 atoms): 851 to 1,695 s each on 16 vCPUs (AMD EPYC, Intel Xeon).", "r²SCAN+rVV10 force constants in VASP, 4 runs (96 to 99 atoms): 547 to 868 s each on 16 vCPUs (AMD EPYC, Intel Xeon).", "r²SCAN+rVV10 elastic constants in VASP, 6 runs (96 to 99 atoms): 595 to 1,084 s each on 16 vCPUs (AMD EPYC, Intel Xeon).", "HSE06 levels in VASP, 4 runs (96 to 99 atoms): 132 to 221 s each on 16 vCPUs (AMD EPYC).", "r²SCAN optical spectrum in VASP, 4 runs (96 to 99 atoms): 464 to 767 s each on 16 vCPUs (AMD EPYC, Intel Xeon)."]}